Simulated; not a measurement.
{"formula": "Eu2SiSe4", "space_group": "P2_1/m", "property": "band gap", "method": {"name": "HSE06, without phonons or spin–orbit coupling", "program": "our DFT code", "known_error": "In our tests on three rock-salt chalcogenides of divalent europium, HSE06's gap was 1 to 1.5 eV narrower than the measured one, and we have no test on its other compounds."}, "notes": ["The least direct gap is taken within one spin.", "With divalent europium this gap depends on the code: VASP's is usually about 0.3 eV narrower than our DFT code's.", "HSE06 with spin–orbit coupling isn't set up here for magnets.", "Coordinates of k are in the reciprocal axes of the conventional cell.", "The remaining notes are on the crystal's structure and ground state.", "r²SCAN can make the volume of a compound of divalent Eu 5% too small.", "r²SCAN puts europium's filled 4f states too high, so the real gap may be much wider than r²SCAN's.", "r²SCAN+rVV10 can choose the wrong magnetic order, or give one to a crystal that really has none."], "caution": "The crystal's structure or ground state is in some doubt; see the notes after the results.", "structure": {"cell": {"a": 6.822, "b": 6.859, "c": 8.308, "beta": 107.9}, "sites": [["Eu", "2e", 0.2262, 0.25, 0.0553], ["Eu", "2e", 0.2614, 0.25, 0.5662], ["Si", "2e", 0.7759, 0.25, 0.1984], ["Se", "2e", 0.5867, 0.25, 0.3806], ["Se", "2e", 0.6006, 0.25, 0.9188], ["Se", "4f", 0.0022, 0.0046, 0.7414]], "relaxed_in": "r²SCAN+rVV10", "starting_structure": "a calculated one from the Open Quantum Materials Database"}, "values": {"band_gap_eV": 1.84, "gap_type": "indirect", "valence_top_at": "Γ", "conduction_bottom_at": "zone-boundary point k = (0.5, 0, 0)", "least_direct_gap_eV": 1.92, "least_direct_gap_at": "zone-boundary point k = (0.5, 0, 0)", "band_gap_with_spin_orbit_eV": null}, "ground_state": {"method": "r²SCAN+rVV10", "program": "our DFT code", "energy_above_hull_meV_per_atom": 60, "band_gap_eV": 0.17, "magnetic_order": "ferromagnetic", "kind_of_order_is_decided_in_this_method": false}, "notes_on_the_results": {"notes": ["Both edges belong to the majority spin.", "The remaining notes are on the crystal's structure and ground state.", "Learned potentials relaxed some other structures of this formula and put them higher, and DFT didn't calculate them, so one may still be lower.", "The magnetic order is undecided, since the lowest states are too close to rank with confidence.", "The gap depends on the order: in r²SCAN+rVV10 and on the same k-points, another state, with opposed spins and no net moment, has a gap that is 0.18 eV wider."]}, "run_times": {"this_property": ["Our DFT code, HSE06 single point with band energies (14 atoms, 3×3×3 k-mesh, bands at 7 k-points, spin-polarised): 2.5 min on 16 vCPUs (Intel Xeon)."]}}